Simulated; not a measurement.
{"formula": "LiH", "space_group": "Fm-3m", "property": "sound speeds, the Debye temperature, and rough estimates of the thermal conductivity", "method": {"name": "Christoffel's equation for sound, starting from the crystal as relaxed in r²SCAN+D3", "program": "dft", "run_in": "r²SCAN+D3", "by_quantity": ["Debye temperature, longitudinal speed of sound, transverse speed of sound: r²SCAN+D3, from the elastic constants"], "in_general": "The elastic constants, from strained cells in the ground state's own method, give the speeds and the Debye temperature. Cahill's model gives the conductivity of a glass, and Slack's formula a rough one for the crystal, with no scattering calculated and the anharmonicity guessed from Poisson's ratio. In our test on 51 measured crystals, with r²SCAN's elastic constants, Slack's was typically off by a factor of 2.6, either way. The ground state's own program gives the stresses. Our own scripts fit the elastic constants to them, and apply the published formulas."}, "structure": {"cell": {"a": 3.945}, "sites": [["Li", "4a", 0, 0, 0], ["H", "4b", 0.5, 0.5, 0.5]], "relaxed_in": "r²SCAN+D3", "starting_structure": "a measured one, of the deuterated compound, from the Crystallography Open Database"}, "values": {"longitudinal_sound_speed_of_a_polycrystal_in_km/s": 10.98, "shear_sound_speed_of_a_polycrystal_in_km/s": 7.54, "Debye_mean_of_the_sound_speeds_in_km/s": 8.19, "highest_sound_speed_in_any_direction_in_km/s": 11.36, "lowest_sound_speed_in_any_direction_in_km/s": 6.96, "acoustic_impedance_of_a_polycrystal_in_MRayl": 9.4, "Debye_temperature_from_the_elastic_constants_in_K": 1236, "least_lattice_thermal_conductivity_at_300_K_by_Cahill's_model_in_W/(m_K)": 1.91, "lattice_thermal_conductivity_at_300_K_by_Slack's_formula_in_W/(m_K)": 143.1}, "notes_on_the_results": {"notes": ["Sound, from the elastic constants by the DFT code's r²SCAN+D3: in a polycrystal 10.98 km/s lengthwise and 7.54 in shear, from a bulk modulus of 38.5 GPa, a shear modulus of 48.8 GPa and a density of 0.86 g/cm³. Its acoustic impedance is 9.4 MRayl.", "The three waves' speeds in km/s are 10.46, 7.95 and 7.95 along a. Over all directions they range from 6.96 to 11.36.", "Debye temperature: 1236 K, from a mean speed of 8.19 km/s, which is over the single crystal's directions and weights the slowest waves most.", "Cahill's model gives 1.91 W/(m K) at 300 K for the conductivity that its lattice would have as a glass, which is roughly the least that it could have.", "Slack's formula gives 140 W/(m K) at 300 K, for 2 atoms in the primitive cell and a Grüneisen parameter of 0.86, which is only guessed from Poisson's ratio, 0.05. No scattering of phonons was calculated."]}, "run_times": {"this_calculation": ["r²SCAN+D3 relaxation in a fixed cell for the elastic constants, 2 runs (2 atoms, 11×11×11 k-mesh, 1 step): 1 s each on 4 vCPUs (Intel Xeon)."]}}